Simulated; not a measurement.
{"formula": "RbMg4Bi2Sb", "space_group": "P4/mmm", "property": "Mössbauer parameters", "of": {"nucleus": "121Sb"}, "method": {"name": "r²SCAN+rVV10", "program": "dft", "known_error": "In our tests its isomer shifts missed 16 measured ones by 0.5 mm/s on average, and its quadrupole couplings missed 83 measured ones of various elements, three of them Sb's, by 10% in the median."}, "notes": ["The parameters are for atoms at rest. Velocities are for the γ ray of 37.13 keV. The coupling is eQVzz, for the ground level's tabulated quadrupole moment Q of −543 mb (Stone, IAEA, INDC(NDS)-0833, 2021).", "The isomer shift is against InSb, from the density at the nucleus by a straight line that is fitted to the measured shifts of 16 sites. In our tests that line put InSb itself at +0.47 mm/s, and not at zero. How well it ranks similar crystals hasn't been tested.", "Spin–orbit coupling is left out, which can move the gradients at and beside Bi and Sb. In our tests it moved some heavy elements' by next to nothing, and Bi's in Bi₂Se₃ by over half.", "The remaining notes are on the crystal's structure and ground state.", "The ground state's two gaps alone don't show whether spin–orbit coupling has inverted the bands.", "Without spin–orbit coupling, the gap in r²SCAN+rVV10 of a compound of Pb, Bi or Po can be far wider than the real one, as it is in PbTe and Bi₂Te₃.", "With spin–orbit coupling a gap in r²SCAN+rVV10 is usually too narrow, unless the bands are inverted, so it needn't be nearer the real one than the gap without."], "values": {"sites": {"Sb": {"isomer_shift_mm_per_s": 1.46, "quadrupole_coupling_mm_per_s": -0.05, "Vzz_1e21_V_per_m2": 0.112, "asymmetry": 0, "Vzz_axis": "along c"}}}, "structure": {"cell": {"a": 4.735, "c": 11.234}, "sites": [["Rb", "1a", 0, 0, 0], ["Mg", "4i", 0, 0.5, 0.3381], ["Bi", "2h", 0.5, 0.5, 0.1915], ["Sb", "1b", 0, 0, 0.5]], "relaxed_in": "r²SCAN+rVV10", "starting_structure": "a calculated one from the Open Quantum Materials Database"}, "ground_state": {"method": "r²SCAN+rVV10", "program": "dft", "energy_above_hull_meV_per_atom": 0, "magnetic_order": "none"}, "notes_on_the_results": {"notes": ["By Löwdin's projections, Sb's valence shell holds 1.81 s and 5.02 p electrons, of which the p orbital along the axis of Vzz holds 1.67 electrons, and the two across it 1.67 each on average. These counts move charge from anions to cations, so they compare only between sites with like neighbours, and to about 0.03 electron. In our tests an imbalance of under 0.2 electron followed the gradient poorly. In a few test crystals an s electron was worth about −19 mm/s of shift, and a p electron +1."]}, "run_times": {"this_property": ["r²SCAN+rVV10 single point with electric field gradients (8 atoms, 144 k-points): 21 s on 4 vCPUs (Intel Xeon).", "r²SCAN+rVV10 single point (8 atoms, 144 k-points): 29 s on 4 vCPUs (Intel Xeon).", "Together these used 3.3 vCPU-minutes."]}}